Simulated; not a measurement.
{"step": "AlBr3* → AlBr2* + Br*", "face": "Al₃Ta(110)", "about": "Part of a network of reactions for the thermal atomic layer deposition of Al3Ta on itself. The slab was cut from the crystal at rev-vdW-DF2's lattice (a = 3.846, c = 8.550 Å), and is 8.1 Å thick, with its lowest 57% of atoms held and Al outermost. In rev-vdW-DF2 it had the lowest surface energy of 23 endings of 9 low-index faces that aren't polar, each in its smallest cell, at chemical potentials midway between those of the film's equilibria with its two neighbouring solids. In rev-vdW-DF2's tests of this slab with Cl, CO and an adatom, a finer k-mesh than the energies' moved an energy of adsorption by up to 0.01 eV (0.7%), a wider cell (where the site was the same) by 0.01 eV (0.6%), and more held layers by 0.04 eV (2.3%), where the percentages are of those energies' mean size.", "method": "Plane-wave PAW DFT in our DFT code. rev-vdW-DF2 made the structures and vibrations, from starts that learned potentials proposed, and r²SCAN+rVV10, optB88-vdW and RPBE are single points on those structures. optB88-vdW is close kin to rev-vdW-DF2, so their agreement shows little, and RPBE has no dispersion, so it binds large fragments too weakly. A star marks what is adsorbed. Each fragment is alone in its cell on a clean face, where a film that grows is crowded and rough. Energies are electronic, with no zero-point energy unless they say so. The slab is Al66Ta18, with its lowest 48 atoms held, in a cell of 1.40 nm² by 25 Å, with a dipole correction. Its k-mesh is 2×2 shifted for structures and 3×3 for energies, which are extrapolated from a Gaussian smearing of 0.2 eV. Each energy had a search for lower electronic states. rev-vdW-DF2's also tested for a magnet, and the other methods have spin only where it found one. Wavenumbers are with the slab held still, so by the reduced mass the stretch of a bond to one of its atoms is too low, by up to about half where that atom is much the lighter. Reactants and products are each at their lowest found, and apart, from runs that aren't among those timed here. Free molecules and solids were relaxed in rev-vdW-DF2 too, in cells and meshes of their own, and each method has one cutoff for them and the slab. Atoms count as bonded within 1.22 times the sum of their covalent radii plus 0.1 Å, and hollows of different stacking aren't told apart.", "search": "The learned potential PET-MAD began 18 scans and 40 guesses with the bonds half made, and refined the lowest, which it also tried at 24 other places. Another learned potential climbed from 32 copies of the lowest tops. DFT tried 3 of the lowest paths, and a lower one may exist. Moves between sites and conformers are taken to be faster than the step. One calculator jumped between all these structures, which is the likely cause of any warning on its trajectory's energy.", "known_errors": ["Against 15 barriers of small molecules on Ru, Rh, Ir and NiAl, derived from measurements (three are those of functionals that match molecular beams, one of them RPBE), the mean absolute error was 0.41 eV (46% of the mean size) in rev-vdW-DF2, 0.50 (55%) in r²SCAN+rVV10, 0.35 (39%) in optB88-vdW and 0.16 (18%) in RPBE. On average rev-vdW-DF2 put the 7 from the gas 0.56 eV (77%) too low, the 5 splittings on the surface 0.29 eV (31%) too low and the 3 recombinations 0.28 eV (22%) too high. In rev-vdW-DF2, 29 differences between them of over 0.2 eV (0.87 on average) were 58% off, and 86% had the right sign. So rev-vdW-DF2 missed our pass mark (0.2 eV and 25%, with differences under 50% off and 85% right in sign). RPBE met it. Trends between faces are barely tested. No measured case had a halogen, a precursor or a large ligand, or was on Mo or a silicide.", "In all 26 whole reactions that were checked against tabulated enthalpies (of metal halides, carbonyls and RuO₄), all four methods put the way from the gaseous precursor to the film too far uphill, by a mean 1.6 to 1.9 eV a molecule (47% to 57% of the mean size). Their spread doesn't show this error, and how it's shared among the steps is unknown.", "A random 162 steps were searched again on PET-MAD alone, about three times as hard and from another seed. In rev-vdW-DF2 its top was over 0.1 eV lower (about 14% of a typical barrier) in 24, and that much higher in 11. Only 10 of the lower ones were converged saddles that lead to the products, and those were at most 0.5 eV lower.", "As a test of the program alone, VASP made r²SCAN+rVV10 single points on the same structures for 1099 steps of smaller fragments without spin. Its barriers differed from our DFT code's by a mean 0.004 eV (0.6% of their mean size), and by at most 0.03."], "outcome": "The top is a saddle that was converged on DFT's forces, with a negative curvature along its mode. DFT relaxations from its two sides gave the structures before and after it. Those could stop at 0.05 eV/Å, so either may be a shelf and no true minimum.", "top_above_the_reactants_eV": {"rev-vdW-DF2": 0.4, "r²SCAN+rVV10": 0.46, "optB88-vdW": 0.37, "RPBE": 0.28, "range": "0.18 eV, 48% of their mean size (0.09 eV without RPBE)"}, "top_above_the_free_molecule_eV": {"rev-vdW-DF2": -2.04, "r²SCAN+rVV10": -2.08, "optB88-vdW": -2.03, "RPBE": -1.19, "range": "0.89 eV, 49% of their mean size (0.05 eV without RPBE)", "signs": "agree"}, "reaction_energy_eV": {"rev-vdW-DF2": 0.33, "r²SCAN+rVV10": 0.38, "optB88-vdW": 0.33, "RPBE": 0.22, "range": "0.16 eV, 51% of their mean size (0.05 eV without RPBE)", "signs": "agree"}, "rates": {"about": "By transition-state theory, at kT/h over the highest in free energy of the top and the two sides, with no tunnelling, diffusion or count of equivalent paths. Where two fragments meet, a constant is per site, and is to be multiplied by both coverages. The adsorbate's atoms vibrate harmonically on a rigid slab, with imaginary modes and those under 50 cm⁻¹ raised to that, which understates the entropy of what is loosely bound.", "°C": [200, 300, 400], "forward": {"rev-vdW-DF2_zero_point_change_to_the_top_eV": -0.01, "rev-vdW-DF2_prefactor_over_the_top_at_300_°C_per_s": "4.0e+12", "log10_rate_constant_per_s": {"rev-vdW-DF2": [8.4, 9.2, 9.7], "r²SCAN+rVV10": [7.8, 8.7, 9.2], "optB88-vdW": [8.8, 9.4, 9.9], "RPBE": [9.6, 10.2, 10.5], "range": [1.8, 1.5, 1.3], "range_without_RPBE": [1.0, 0.7, 0.7]}}, "backward": {"rev-vdW-DF2_zero_point_change_to_the_top_eV": 0.0, "rev-vdW-DF2_prefactor_over_the_top_at_300_°C_per_s": "1.2e+12", "log10_rate_constant_per_s": {"rev-vdW-DF2": [11.4, 11.5, 11.6], "r²SCAN+rVV10": [11.3, 11.5, 11.5], "optB88-vdW": [11.7, 11.7, 11.8], "RPBE": [11.3, 11.5, 11.6], "range": [0.4, 0.2, 0.3], "range_without_RPBE": [0.4, 0.2, 0.3]}}, "from_the_gas": {"about": "Of an ideal gas that is trapped at every collision, and then either leaves or takes this step, on 15 sites a nm².", "collisions_per_site_and_s_at_10_Pa": [4900.0, 4500.0, 4100.0], "log10_chance_per_collision": {"rev-vdW-DF2": [0.0, 0.0, 0.0], "r²SCAN+rVV10": [0.0, 0.0, 0.0], "optB88-vdW": [0.0, 0.0, 0.0], "RPBE": [0.0, 0.0, 0.0], "range": [0.0, 0.0, 0.0], "range_without_RPBE": [0.0, 0.0, 0.0]}}}, "in_rev-vdW-DF2": {"apart": {"AlBr3*": "Al to 4 Al and 1 Ta; Br to 1 Al (×3)", "AlBr2*": "Al to 4 Al and 1 Ta; Br to 1 Al (×2)", "Br*": "Br to 2 Al"}, "along_the_path": {"before": {"eV_against_the_top_on_the_structures_mesh": -0.39, "parting_Al1–Br4_Å": 2.51, "bonded": "Al to 4 Al and 1 Ta; Br to 1 Al (×3)"}, "top": {"eV_against_the_top_on_the_structures_mesh": 0.0, "parting_Al1–Br4_Å": 4.97, "bonded": "Al to 4 Al and 1 Ta; Br to 1 Al (×3)"}, "after": {"eV_against_the_top_on_the_structures_mesh": -0.12, "parting_Al1–Br4_Å": 6.0, "bonded": "Al to 4 Al and 1 Ta; Br to 1 Al (×2); Br to 2 Al"}}, "at_the_top": {"bonds_to_the_slab_Å": {"Al1–Ta(s)": [2.6], "Al1–Al(s)": [2.92, 2.93, 2.94, 2.97], "Br2–Al(s)": [2.81], "Br3–Al(s)": [2.8], "Br4–Al(s)": [2.37]}, "own_bonds_Å": {"Al1–Br2": 2.38, "Al1–Br3": 2.38}, "bader_charge_e": -1.18, "bader_charges_e": {"Al1": 1.16, "Br2": -0.78, "Br3": -0.78, "Br4": -0.78}, "work_function_eV": {"clean": 4.01, "with_it": 4.58}, "d_band_centre_of_the_bonded_atoms_when_clean_eV": 0.47, "largest_move_of_a_slab_atom_Å": 0.21, "wavenumbers_cm-1": "15i 31 32 36 39 80 89 132 136 168 353 365", "structure_Å": "Al1 0.00 0.00 1.37; Br2 1.23 1.49 2.76; Br3 -1.25 -1.49 2.75; Br4 4.29 -2.20 2.57; Ta(s) 0.01 0.00 -1.23; Al(s) 1.38 -2.20 -0.06; Al(s) -1.40 2.18 -0.03; Al(s) -1.41 -2.20 0.05; Al(s) 1.42 2.19 0.05; Al(s) 4.08 -2.14 0.21"}}, "notes": ["No barrier was sought between the gas and its adsorbed state."], "run_times": ["a search for a fragment's poses with the learned potential PET-MAD (88 atoms): 322 s on 16 vCPUs (AMD EPYC).", "a search for a step's saddles with the learned potential PET-MAD (88 atoms): 543 s on 16 vCPUs (Intel Xeon).", "rev-vdW-DF2 search for a saddle and its ends in our DFT code, with the learned potential PET-MAD choosing the steps, 2 runs (88 atoms): 638 to 2,145 s each on 16 vCPUs (Intel Xeon).", "rev-vdW-DF2 relaxation of a slab in our DFT code (84 atoms): 35 s on 16 vCPUs (AMD EPYC).", "rev-vdW-DF2 single point on a slab in our DFT code, with a search for lower electronic states, 3 runs (84 to 88 atoms): 18 to 246 s each on 16 vCPUs (AMD EPYC).", "r²SCAN+rVV10 single point on a slab in our DFT code, with a search for lower electronic states, 2 runs (84 to 88 atoms): 126 to 143 s each on 16 vCPUs (AMD EPYC).", "optB88-vdW single point on a slab in our DFT code, with a search for lower electronic states, 2 runs (84 to 88 atoms): 29 to 145 s each on 16 vCPUs (AMD EPYC, Intel Xeon).", "RPBE single point on a slab in our DFT code, with a search for lower electronic states, 2 runs (84 to 88 atoms): 28 to 50 s each on 16 vCPUs (AMD EPYC, Intel Xeon).", "searches for saddles and their ends with a learned potential, and not DFT (88 atoms): 24 s on one shared H100.", "rev-vdW-DF2 force constants of an adsorbate by finite differences in our DFT code (88 atoms): 352 s on 16 vCPUs (AMD EPYC)."]}